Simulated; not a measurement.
{"formula": "Rb2MnCl4", "space_group": "I4/mmm", "property": "surface energy and band edges", "of": {"face": "(1 0 1)", "termination": "half a plane of Cl, with Rb at 0.68 Å beneath it as cut"}, "method": {"name": "r²SCAN+U+rVV10 (U = 1.7 eV on Mn) on a slab, with HSE06 for the band edges that are marked so", "program": "dft", "known_error": "Magnets with a gap are untested, and on ten faces of other crystals ionisation energies were on average 0.8 eV too low in r²SCAN and 0.4 eV off in HSE06, and up to 1.7 and 1.1 too low. No slab in those tests had a U."}, "notes": ["The slab was started in the crystal's magnetic order, and no other was tried at the face.", "The band edges are the crystal's own, and leave out the face's states in the gap.", "The moments are sizes, for each element's outermost atoms, however deep those lie. Each is within a sphere whose radius is about 0.4 of its atom's shortest bond, so a change in that bond at the face changes the value by that alone.", "The cut leaves half of one plane on each side, and a face that ends in a whole plane can have very different values.", "The cut breaks 18.9 Rb–Cl (3.39 to 3.56 Å) and 2.4 Mn–Cl (2.51 Å) bonds per nm², for the two new faces together.", "With a U, the d or f electrons at a face may have several states, and no other was sought.", "The slab is bare and stoichiometric. A learned potential (PET-OMat) chose its cut and starting positions, from which r²SCAN+U+rVV10 relaxed it, with its middle held. A reconstruction may have been missed.", "The remaining notes are on the crystal's structure and ground state.", "In our tests on five chlorides and bromides, the gap in r²SCAN with a U was up to 1.5 eV too narrow.", "r²SCAN+U+rVV10 can choose the wrong magnetic order, or give one to a crystal that really has none."], "caution": "Some of these results are doubtful; see the notes after them.", "values": {"surface_energy_J_per_m2": 0.35, "ionisation_energy_eV": 5.93, "electron_affinity_eV": 1.28, "ionisation_energy_hse06_eV": 6.45, "electron_affinity_hse06_eV": 1.06, "gap_at_face_eV": 4.47, "empty_surface_states_below_conduction_bottom_eV": 0.18, "tensile_surface_stress_averaged_over_directions_N_per_m": 0.0, "outer_atoms_move_out_from_slab_middle_A": {"Cl": 0.06}, "moment_within_spheres_of_topmost_atoms_μB": {"Mn": 4.4}, "their_moment_within_spheres_in_the_crystal_μB": {"Mn": 4.45}}, "structure": {"cell": {"a": 5.015, "c": 16.096}, "sites": [["Rb", "4e", 0, 0, 0.3582], ["Mn", "2a", 0, 0, 0], ["Cl", "4c", 0, 0.5, 0], ["Cl", "4e", 0, 0, 0.1576]], "relaxed_in": "r²SCAN+U+rVV10 (U = 1.7 eV on Mn)", "starting_structure": "a measured one from the Crystallography Open Database", "slab": {"atoms": 70, "thickness_A": 23.9, "surface_cell": {"a": 8.79, "b": 10.03, "gamma": 73.4}}}, "ground_state": {"method": "r²SCAN+U+rVV10", "program": "dft", "energy_above_hull_meV_per_atom": 0, "magnetic_order": "antiferromagnetic"}, "notes_on_the_results": {"notes": ["The lowest of the face's empty states lies only 1.46 eV under the vacuum level, and so may reach well outside the face.", "The remaining notes are on the crystal's structure and ground state.", "Only estimates put some other structures of this formula higher, so one may still be lower. They rest on stored DFT results in the DFT code's r²SCAN+U, shifted by a fit to the scale of the DFT code's r²SCAN+U+rVV10. Only the shift depends on structures that a learned potential relaxed."]}, "run_times": {"this_property": ["The learned potential PET-OMat, first guess at the structure, which DFT may not use (14 atoms): 11 s on 4 vCPUs (AMD EPYC).", "The learned potential PET-OMat, screening and relaxations of candidate slabs, 4 runs: from 53 s (at most 96 atoms, 1 face) to 5.2 min (at most 96 atoms, 12 faces) on 16 vCPUs (AMD EPYC), summing to 11 min.", "r²SCAN+U+rVV10 relaxation in a fixed cell, 6 runs (spin-polarised, cell with vacuum): from 15 s (28 atoms, 9 k-points, 3 steps) to 70 s (70 atoms, 4 k-points, 4 steps) on 16 vCPUs (AMD EPYC), summing to 4.5 min.", "r²SCAN+U+rVV10 single point, 8 runs (spin-polarised, cell with vacuum): from 15 s (28 atoms, 9 k-points) to 71 s (70 atoms, 6 k-points) on 16 vCPUs (AMD EPYC), summing to 4.0 min.", "r²SCAN+U+rVV10 single point, 4 runs (spin-polarised): from 14 s (14 atoms, 3×3×3 k-mesh) to 45 s (28 atoms, 4 k-points, cell with vacuum) on 4 vCPUs (AMD EPYC), summing to 95 s.", "r²SCAN+U+rVV10 single point with band energies, 3 runs (spin-polarised, cell with vacuum): from 49 s (42 atoms, 9 k-points, bands at 16 k-points) to 3.2 min (70 atoms, 6 k-points, bands at 17 k-points) on 16 vCPUs (AMD EPYC), summing to 5.5 min.", "r²SCAN+U+rVV10 single point with band energies (14 atoms, 3×3×3 k-mesh, bands at 1 k-point, spin-polarised): 12 s on 4 vCPUs (AMD EPYC).", "HSE06 single point with band energies (14 atoms, 3×3×3 k-mesh, bands at 3 k-points, spin-polarised): 28 s on 16 vCPUs (AMD EPYC).", "HSE06 single point, 3 runs (4 k-points, spin-polarised, cell with vacuum): from 85 s (28 atoms) to 2.7 min (42 atoms) on 16 vCPUs (AMD EPYC), summing to 5.6 min.", "Together these used 8.3 vCPU-hours.", "These runs were for 3 cuts of its faces together."]}}